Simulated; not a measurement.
{"material": "amorphous Al₃₃Si₃₁Hf₂₄Mg₁₂ oxide", "family": "amorphous high-κ oxides", "design": {"base": "Al", "second": "Si", "second_percent": 31, "third": "Mg", "third_percent": 12, "fourth": "Hf", "fourth_percent": 24, "nitrogen": 0}, "nominal_atomic_percent": {"Al": 12.15, "Hf": 8.84, "Mg": 4.42, "O": 63.17, "Si": 11.42}, "method": "One cell of this glass, which learned potentials quenched from the melt and DFT then relaxed. One cell's values scatter about the glass's. Springs kept the hot anions from pairing. So fast a quench leaves more disorder than a real glass has, and the composition may really crystallise or unmix. VASP then calculated the cells in r²SCAN+rVV10 at one k-point, without spin. A cell counts as relaxed if no force is over 0.15 eV/Å. A learned potential proposes how the ions follow a strain or a field, and directions in which it slides are pinned. That can leave one cell's modulus a fifth too high. The moduli are Voigt's averages, an upper bound. Neighbours are counted within 1.32 times the cation's usual distance to its three nearest anions, and their means are over the cations. The mean bond length averages each kind of bond's median. The formation energy is from the elements' crystals and molecules, whose runs had their own cutoff and k-meshes, with no correction. The electrons' responses are plain r²SCAN's. The spectrum is of independent electrons on a finer mesh, with the empty bands raised by HSE06's shift. Tauc's line is fitted where α is 30,000 to 200,000 per cm, and no gap is given where it ends well below the cells' lowest transitions. The index is at 633 nm, from ε∞ in a finite field, with that spectrum's dispersion.", "check_against_measurements": {"summary": "Against measurements on dense films and bulk glasses of oxides and oxynitrides, this method's mean error, and its root-mean-square error in a change, were: density 1% low and 5% (45 cases); Young's modulus 18% low and 21% (29 cases); index 1% high and 3% (34 cases); dielectric constant κ 3% low and 37% (76 cases); Tauc gap 13% low and 23% (31 cases, and 1 with no value). Over amorphous materials of all sorts, they were 1% high and 2% for 50 bond lengths, and 1% high and 13% for 53 coordination numbers. No formation energy or thermal conductivity was compared.", "properties": {"density": {"bar": "met", "least_change_taken_as_resolved": "12%"}, "Young's modulus": {"bar": "missed, with an error in a change of 21% (23% among films), against a bar of 11% and 64% for predicting no change", "least_change_taken_as_resolved": "26%"}, "refractive index": {"bar": "missed, with an error in a change of 4.1% among films, against a bar of 3.5% and 19% for predicting no change", "least_change_taken_as_resolved": "7%"}, "dielectric constant κ": {"bar": "missed, with an error in a change of 37% (45% among films), against a bar of 15% and 90% for predicting no change", "least_change_taken_as_resolved": "57%"}, "Tauc gap": {"bar": "missed, with an error in a change of 23%, against a bar of 9% and 39% for predicting no change", "least_change_taken_as_resolved": "26%"}, "mean bond length": {"bar": "missed, with an error in a change of 2.7% among films, against a bar of 2% and 22% for predicting no change", "least_change_taken_as_resolved": "4%"}, "mean coordination number": {"bar": "missed, with an error in a change of 13% (15% among films), against a bar of 10% and 69% for predicting no change", "least_change_taken_as_resolved": "17%"}}}, "atoms_in_the_cell": {"Al": 12, "Hf": 9, "Mg": 4, "O": 64, "Si": 12}, "density_g_per_cm3": 4.705, "youngs_modulus_gpa": 94.966, "mean_coordination": 4.757, "mean_bond_length_angstrom": 1.87, "formation_energy_ev_per_atom": -3.233, "bulk_modulus_gpa": 67.736, "shear_modulus_gpa": 37.496, "failures": [], "structure_from_the_learned_potential": {"cubic_cell_side_angstrom": 10.63, "positions_angstrom": {"Al": [[4.414, 6.624, 4.49], [7.643, 7.993, 7.396], [6.843, 4.802, 3.257], [2.608, 2.801, 6.005], [10.493, 9.197, 2.885], [2.002, 5.764, 6.243], [2.446, 4.573, 3.408], [10.164, 3.033, 2.168], [1.894, 1.978, 9.387], [7.948, 0.801, 6.948], [5.503, 8.347, 2.045], [8.61, 7.683, 0.927]], "Hf": [[2.139, 1.269, 3.434], [8.022, 4.208, 7.648], [2.804, 7.847, 9.203], [4.134, 0.105, 0.484], [10.365, 6.389, 3.522], [7.681, 0.402, 1.324], [5.371, 10.002, 5.397], [9.395, 2.095, 9.7], [7.533, 7.729, 4.083]], "Mg": [[4.523, 0.566, 8.102], [6.232, 6.95, 9.861], [1.331, 4.696, 8.701], [9.965, 9.299, 6.153]], "O": [[2.085, 6.569, 7.801], [4.656, 6.959, 8.651], [8.115, 6.346, 10.528], [6.793, 6.355, 7.577], [3.959, 1.53, 2.306], [4.818, 4.574, 0.04], [8.684, 9.991, 7.83], [5.077, 7.004, 0.854], [6.053, 6.185, 4.069], [9.327, 7.597, 7.136], [5.879, 9.854, 1.08], [3.197, 9.241, 1.465], [3.998, 7.688, 3.162], [8.876, 0.452, 5.5], [2.778, 3.074, 4.251], [7.103, 4.599, 1.562], [9.998, 7.597, 1.92], [8.457, 5.828, 3.575], [8.693, 10.409, 2.945], [2.729, 6.336, 10.519], [3.725, 10.147, 6.562], [9.388, 2.375, 3.65], [1.799, 4.106, 6.778], [4.009, 9.638, 9.43], [5.46, 1.039, 4.4], [0.732, 4.754, 3.207], [8.688, 9.236, 0.105], [2.37, 1.042, 7.998], [9.525, 8.294, 4.339], [0.441, 10.056, 1.473], [4.205, 2.467, 6.655], [2.9, 5.762, 4.724], [4.65, 5.084, 6.601], [7.085, 8.652, 5.891], [8.628, 2.26, 7.729], [0.397, 6.286, 5.636], [4.693, 7.519, 6.023], [8.677, 5.242, 6.085], [2.963, 3.436, 9.297], [5.642, 3.546, 3.6], [10.057, 5.203, 8.096], [6.757, 3.485, 6.249], [8.158, 3.895, 9.755], [4.738, 1.735, 9.916], [9.122, 1.889, 1.039], [7.015, 8.574, 8.958], [5.971, 9.023, 3.703], [9.697, 4.475, 1.208], [1.345, 8.114, 3.292], [3.053, 10.053, 3.914], [6.245, 0.399, 6.99], [1.111, 2.298, 2.163], [0.488, 3.018, 9.433], [10.494, 0.439, 9.636], [5.654, 3.667, 8.476], [1.886, 1.249, 5.584], [2.149, 0.744, 0.021], [7.282, 7.857, 2.052], [7.631, 0.642, 9.821], [1.109, 9.541, 6.743], [1.271, 8.878, 9.85], [6.495, 1.705, 2.021], [0.291, 0.101, 3.921], [3.478, 5.154, 2.171]], "Si": [[2.172, 0.051, 6.691], [8.28, 4.793, 0.51], [9.444, 0.824, 4.025], [0.884, 10.246, 10.602], [8.064, 9.78, 9.331], [5.298, 3.593, 6.858], [5.17, 6.513, 7.209], [5.353, 2.03, 3.123], [4.54, 3.343, 9.671], [3.964, 5.772, 0.792], [9.853, 6.104, 6.768], [2.788, 8.774, 2.976]]}}, "structure_relaxed_by_dft": {"cubic_cell_side_angstrom": 10.614, "positions_angstrom": {"Al": [[4.401, 6.608, 4.477], [7.638, 7.987, 7.398], [6.837, 4.785, 3.267], [2.592, 2.784, 6.002], [10.474, 9.176, 2.886], [1.986, 5.752, 6.219], [2.446, 4.54, 3.389], [10.186, 3.079, 2.194], [1.906, 1.997, 9.381], [7.934, 0.802, 6.934], [5.507, 8.344, 2.038], [8.596, 7.678, 0.922]], "Hf": [[2.139, 1.244, 3.434], [7.987, 4.202, 7.636], [2.791, 7.856, 9.169], [4.139, 0.112, 0.479], [10.355, 6.365, 3.494], [7.689, 0.419, 1.318], [5.346, 9.957, 5.397], [9.381, 2.108, 9.691], [7.52, 7.709, 4.082]], "Mg": [[4.528, 0.57, 8.086], [6.219, 6.931, 9.839], [1.33, 4.697, 8.689], [9.949, 9.277, 6.138]], "O": [[2.081, 6.574, 7.765], [4.641, 6.972, 8.632], [8.089, 6.343, 10.511], [6.779, 6.347, 7.582], [3.957, 1.514, 2.297], [4.838, 4.607, 0.005], [8.665, 9.977, 7.816], [5.066, 7.011, 0.849], [6.042, 6.169, 4.071], [9.32, 7.589, 7.132], [5.88, 9.847, 1.074], [3.191, 9.251, 1.469], [3.998, 7.659, 3.139], [8.855, 0.439, 5.488], [2.78, 3.052, 4.249], [7.085, 4.581, 1.568], [9.983, 7.59, 1.912], [8.445, 5.809, 3.57], [8.702, 10.383, 2.932], [2.722, 6.344, 10.491], [3.708, 10.128, 6.57], [9.396, 2.377, 3.655], [1.794, 4.1, 6.766], [3.997, 9.634, 9.405], [5.428, 1.021, 4.408], [0.722, 4.699, 3.194], [8.681, 9.234, 0.113], [2.36, 1.059, 7.99], [9.517, 8.264, 4.333], [0.468, 10.051, 1.497], [4.192, 2.459, 6.652], [2.888, 5.742, 4.7], [4.64, 5.083, 6.583], [7.074, 8.628, 5.888], [8.609, 2.254, 7.724], [0.381, 6.256, 5.608], [4.676, 7.521, 6.0], [8.63, 5.253, 6.075], [2.979, 3.445, 9.274], [5.618, 3.54, 3.607], [10.039, 5.187, 8.08], [6.752, 3.47, 6.209], [8.146, 3.895, 9.745], [4.755, 1.748, 9.904], [9.109, 1.917, 1.048], [7.009, 8.563, 8.96], [5.963, 9.003, 3.698], [9.684, 4.508, 1.222], [1.345, 8.079, 3.29], [3.061, 10.015, 3.928], [6.233, 0.387, 6.981], [1.123, 2.282, 2.161], [0.495, 3.024, 9.439], [10.45, 0.434, 9.646], [5.673, 3.672, 8.437], [1.873, 1.233, 5.578], [2.152, 0.75, 0.013], [7.276, 7.835, 2.052], [7.613, 0.656, 9.81], [1.098, 9.514, 6.769], [1.261, 8.868, 9.846], [6.499, 1.698, 2.048], [0.296, 0.081, 3.939], [3.464, 5.126, 2.144]], "Si": [[2.157, 0.047, 6.7], [8.26, 4.794, 0.515], [9.439, 0.822, 4.02], [0.882, 10.241, 10.598], [8.056, 9.779, 9.323], [5.292, 3.585, 6.817], [5.158, 6.514, 7.192], [5.339, 2.019, 3.132], [4.56, 3.356, 9.641], [3.957, 5.777, 0.779], [9.827, 6.093, 6.752], [2.788, 8.745, 2.969]]}}, "run_times": ["melt and quench on the learned potential PET-MAD-S 1.6 (with VASP's single points, to correct its pressure), 6 runs (97 to 103 atoms): 6,711 to 7,433 s each on 4 vCPUs (AMD EPYC).", "r²SCAN+rVV10 relaxation in VASP, 6 runs (97 to 103 atoms): 291 to 388 s each on 16 vCPUs (AMD EPYC, Intel Xeon).", "r²SCAN response to a field in VASP, 4 runs (97 to 103 atoms): 648 to 1,902 s each on 16 vCPUs (AMD EPYC, Intel Xeon).", "r²SCAN+rVV10 force constants in VASP, 4 runs (97 to 103 atoms): 451 to 1,035 s each on 16 vCPUs (AMD EPYC).", "r²SCAN+rVV10 elastic constants in VASP, 6 runs (97 to 103 atoms): 609 to 1,077 s each on 16 vCPUs (AMD EPYC, Intel Xeon).", "HSE06 levels in VASP, 4 runs (97 to 103 atoms): 124 to 182 s each on 16 vCPUs (AMD EPYC, Intel Xeon).", "r²SCAN optical spectrum in VASP, 4 runs (97 to 103 atoms): 557 to 705 s each on 16 vCPUs (AMD EPYC)."]}